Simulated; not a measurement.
{"formula": "Cs3Pu2ZrSe6", "space_group": "C2/m", "property": "plasma frequency and Fermi velocity", "method": {"name": "r²SCAN+rVV10", "program": "The DFT code and BoltzTraP2 26.3.1", "known_error": "In our tests on 28 metals, its plasma frequencies missed the measured ones by 13% in the median and were mostly too high, most of all in the magnets Fe and FeSn, at 1.7 and 2.6 times the measured."}, "notes": ["BoltzTraP2 interpolated the bands from 3525 irreducible k-points. The sums over the Fermi surface are at 300 K, without spin–orbit coupling. The plasma frequency is Drude's, unscreened. All electrons are taken to have one mean free path λ, which isn't calculated. Correlations that make electrons heavier are left out.", "In reality an actinide's 5f bands are much changed by spin–orbit coupling and by correlation, which are left out, so these figures are only a rough guide wherever those bands reach the Fermi level.", "These are the figures of the magnetic order that is given, and can change much with that order.", "The remaining notes are on the crystal's structure and ground state.", "A partly filled 5f shell has several states in r²SCAN, and a calculation can end in one that is up to 0.1 eV per atom above the lowest, with another gap and another ranking of the magnetic orders. In our tests, r²SCAN's volumes for metals with moments on plutonium ran from 6% too small to 10% too large.", "The ground state's moments on plutonium are the spins alone, without the orbital moments that spin–orbit coupling brings. The real moments on plutonium, and their order, may be quite different, and in many such metals they vanish.", "DFT can miss strong correlation in the 5f bands of plutonium, so the real states at the Fermi level may be quite different.", "r²SCAN+rVV10 can give a metal moments that are too large, or that the real one lacks, and can choose the wrong order."], "caution": "The crystal's structure or ground state is in some doubt; see the notes after the results.", "values": {"plasma_frequency_eV": 0.64, "rms_fermi_velocity_1e5_m_per_s": 1.04, "resistivity_times_mean_free_path_1e-16_ohm_m2": 159, "lowest_plasma_frequency_eV": 0.4, "highest_plasma_frequency_eV": 0.77, "resistivity_times_mean_free_path_along_best_axis_1e-16_ohm_m2": 114, "resistivity_times_mean_free_path_along_worst_axis_1e-16_ohm_m2": 389, "spin_polarisation_of_current_percent": 100}, "structure": {"cell": {"a": 7.267, "b": 12.726, "c": 8.646, "beta": 106.55}, "sites": [["Cs", "2a", 0, 0, 0], ["Cs", "4g", 0, 0.3283, 0], ["Pu", "4h", 0, 0.1659, 0.5], ["Zr", "2d", 0, 0.5, 0.5], ["Se", "4i", 0.2483, 0, 0.6887], ["Se", "8j", 0.2179, 0.3441, 0.6857]], "relaxed_in": "r²SCAN+rVV10", "starting_structure": "a calculated one from the Alexandria database"}, "ground_state": {"method": "r²SCAN+rVV10", "program": "dft", "energy_above_hull_meV_per_atom": 28, "magnetic_order": "ferromagnetic", "kind_of_order_is_decided_in_this_method": false}, "notes_on_the_results": {"notes": ["The plasma frequency is 0.77 eV along b, 0.69 along a and 0.40 normal to the ab plane, with a root mean square of 0.64.", "The resistivity times λ is 114 × 10⁻¹⁶ Ω m² at 3° from a, 134 along b and 389 at 3° from the normal to the ab plane, with a harmonic mean of 159.", "The mean plasma frequency is 0.64 eV for the majority spin and 0.01 eV for the minority spin, which add in squares. In these sums the two spins have 0.46 and 0.00 states per eV and atom. With one relaxation time, the current's spin polarisation is 100%, in favour of the majority spin.", "The remaining notes are on the crystal's structure and ground state.", "The magnetic order is undecided, since the lowest states are too close to rank with confidence."]}, "run_times": {"this_property": ["r²SCAN+rVV10 single point with band energies, 17 runs (12 atoms, 240 k-points, spin-polarised): from 2.0 min (bands at 403 k-points) to 12 min (bands at 504 k-points) on 16 vCPUs, summing to 1.7 h.", "BoltzTraP2, band interpolation and Boltzmann transport, 4 runs (12 atoms, 10 bands): from 3 s (72 irreducible k-points) to 9 s (1,208 irreducible k-points) on 4 vCPUs (AMD EPYC), summing to 21 s.", "BoltzTraP2, band interpolation and Boltzmann transport (12 atoms, 10 bands, 3,525 irreducible k-points): 28 s on 32 vCPUs (AMD EPYC).", "Together these used 27 vCPU-hours."]}}